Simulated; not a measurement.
{"step": "(CH3)3CNH2* → CH3C(CH2)(CH3)NH2* + H*", "covered_by": "O*, 10 in the cell, or 9.8 a nm²", "face": "Ru(0001)", "about": "Part of a network of reactions for the thermal atomic layer deposition of Ru on itself. The slab was cut from the crystal at rev-vdW-DF2's lattice (a = 2.711, c = 4.276 Å), and is 6.4 Å thick, with its lowest 50% of atoms held. In rev-vdW-DF2's tests of this slab with Cl, CO and an adatom, a finer k-mesh than the energies' moved an energy of adsorption by up to 0.01 eV (0.5%), a wider cell (where the site was the same) by 0.01 eV (0.6%), and more held layers by 0.07 eV (3.3%), where the percentages are of those energies' mean size.", "method": "Plane-wave PAW DFT in our DFT code. rev-vdW-DF2 made the structures and vibrations, from starts that learned potentials proposed, and r²SCAN+rVV10, optB88-vdW and RPBE are single points on those structures. optB88-vdW is close kin to rev-vdW-DF2, so their agreement shows little. RPBE has no dispersion, so it binds large fragments too weakly, to the slab and to each other. A star marks what is adsorbed. Energies are electronic, with no zero-point energy unless they say so. PET-MAD ran with D3 dispersion. The slab is Ru64, with its lowest 32 atoms held, in a cell of 1.02 nm² by 25 Å, with a dipole correction. Its k-mesh is 2×2 shifted for structures and 3×3 shifted for energies, which are extrapolated from a Gaussian smearing of 0.2 eV. Each energy had a search for lower electronic states. rev-vdW-DF2's also tested for a magnet, and the other methods have spin only where it found one. In a bond or a structure the slab's atoms are marked (s) and the layer's (l), and z is from the slab's highest atom under the layer alone. Atoms count as bonded within 1.22 times the sum of their covalent radii plus 0.1 Å, and hollows of different stacking aren't told apart. Wavenumbers are with the slab held still, so by the reduced mass the stretch of a bond to one of its atoms is too low, by up to about half where that atom is much the lighter. The layer is held still too, so the stretch of a heavy atom's bond to one of its light atoms can be several times too low. The layer's copies are spectators, and whatever the equation names is added to them. Every structure has that same count, which stay whole on the slab but are arranged anew, and its energy is taken against the layer alone, as its own search arranged it, which needn't be the lowest way. What is added can squeeze the spectators into the rest of a small cell, which can cost more than on a wide face at this coverage. Only a metal atom that is added, bare or in a complex, may bond to spectators, and not if one of its ligands is their like. Any other bond to one counts as another species, and so as another step. Whether such a layer would form, or last at a process's temperature, isn't tested here. Each reactant and product is at its lowest found, in a cell of its own with the whole layer.", "the_layer_alone_in_rev-vdW-DF2": {"copies_by_their_bonds": {"O to 3 Ru": 10}}, "search": "The learned potential PET-MAD began 18 scans and 40 guesses with the bonds half made, tried tops in 64 further arrangements of the spectators, and refined the lowest. DFT tried 3 of its lowest paths, and a lower one may exist. Moves between sites, of the spectators too, are taken to be faster than the step.", "known_errors": ["Against 15 barriers of small molecules on Ru, Rh, Ir and NiAl, derived from measurements (three are those of functionals that match molecular beams, one of them RPBE), the mean absolute error was 0.41 eV (46% of the mean size) in rev-vdW-DF2, 0.50 (55%) in r²SCAN+rVV10, 0.35 (39%) in optB88-vdW and 0.16 (18%) in RPBE. On average rev-vdW-DF2 put the 7 from the gas 0.56 eV (77%) too low, the 5 splittings on the surface 0.29 eV (31%) too low and the 3 recombinations 0.28 eV (22%) too high. In rev-vdW-DF2, 29 differences between them of over 0.2 eV (0.87 on average) were 58% off, and 86% had the right sign. So rev-vdW-DF2 missed our pass mark (0.2 eV and 25%, with differences under 50% off and 85% right in sign). RPBE met it. Trends between faces are barely tested. No measured case had a halogen, a precursor or a large ligand, or was on Mo or a silicide.", "That check is of clean faces. Among spectators only two values were checked, water's binding among O on Ru and CO's barrier to burning among O on Rh (with 0.44 of a layer, against the measured 0.5), and the mean absolute error was 0.18 eV (20% of the mean size) in rev-vdW-DF2, 0.33 (37%) in r²SCAN+rVV10, 0.18 (21%) in optB88-vdW and 0.27 (30%) in RPBE. These are too few for a pass.", "A lower arrangement may exist. A fragment that is no step's reactant has seldom had such a start.", "Of 161 random states and tops on covered faces, a search twice as long from another seed found one lower by over 0.1 eV for 29 (18%), by 1.12 eV at most, and only a higher one for 25. It found one for 1 of the 2 that had none.", "In 14 random cases with no spin in the narrower cells, VASP's r²SCAN+rVV10 gave the saddles' heights over their two ends within 0.008 eV of this program's on average (1.0% of their mean size), and 0.04 eV at worst."], "outcome": "The top is a saddle that was converged on DFT's forces, with a negative curvature along its mode. DFT relaxations from its two sides gave the structures before and after it. Those could stop at 0.05 eV/Å, so either may be a shelf and no true minimum.", "top_above_the_reactants_eV": {"covered": {"rev-vdW-DF2": 0.82, "r²SCAN+rVV10": 0.79, "optB88-vdW": 0.95, "RPBE": 1.19, "range": "0.40 eV, 43% of their mean size (0.16 eV without RPBE)"}, "clean": {"rev-vdW-DF2": 0.57, "r²SCAN+rVV10": 0.56, "optB88-vdW": 0.69, "RPBE": 0.85}}, "top_above_the_free_molecule_eV": {"covered": {"rev-vdW-DF2": -0.86, "r²SCAN+rVV10": -1.16, "optB88-vdW": -0.84, "RPBE": 0.78, "range": "1.94 eV, 213% of their mean size (0.32 eV without RPBE)", "signs": "differ, but only by RPBE's"}, "clean": {"rev-vdW-DF2": -0.86, "r²SCAN+rVV10": -1.09, "optB88-vdW": -0.79, "RPBE": 0.54}}, "rise_of_the_top_from_the_clean_face_eV": {"rev-vdW-DF2": 0.0, "r²SCAN+rVV10": -0.07, "optB88-vdW": -0.05, "RPBE": 0.24, "range": "0.31 eV, of values near zero (0.07 eV without RPBE)", "signs": "differ, but only by RPBE's"}, "rates": {"about": "By transition-state theory, at kT/h over the highest in free energy of the top and the two sides, with no tunnelling, diffusion or count of equivalent paths. Where two fragments meet, a constant is per site, and is to be multiplied by both coverages. The adsorbate's atoms vibrate harmonically on a rigid slab, with imaginary modes and those under 50 cm⁻¹ raised to that, which understates the entropy of what is loosely bound. They leave out the layer's own vibrations and the entropy of its arrangements. The products apart have no energy here, so no rise to them is counted.", "°C": [200, 300, 400], "forward": {"rev-vdW-DF2_zero_point_change_to_the_top_eV": -0.17, "rev-vdW-DF2_prefactor_over_the_top_at_300_°C_per_s": "1.5e+12", "log10_rate_constant_per_s": {"rev-vdW-DF2": [5.3, 6.5, 7.4], "r²SCAN+rVV10": [5.5, 6.7, 7.6], "optB88-vdW": [3.8, 5.3, 6.4], "RPBE": [1.3, 3.3, 4.6], "range": [4.2, 3.4, 3.0], "range_without_RPBE": [1.7, 1.4, 1.2]}}, "from_the_gas": {"about": "Of an ideal gas that is trapped at every collision, and then either leaves or takes this step, on 15 sites a nm². It assumes a free way to where the path begins, which may be a ready hole in the layer, so the real chance may be orders of magnitude lower.", "collisions_per_site_and_s_at_10_Pa": [9400.0, 8600.0, 7900.0], "log10_chance_per_collision_if_the_way_in_is_free": {"rev-vdW-DF2": [0.0, 0.0, 0.0], "r²SCAN+rVV10": [0.0, 0.0, 0.0], "optB88-vdW": [0.0, 0.0, 0.0], "RPBE": [-13.2, -11.8, -10.8], "range": [13.2, 11.8, 10.8], "range_without_RPBE": [0.0, 0.0, 0.0]}}}, "in_rev-vdW-DF2": {"apart": {"(CH3)3CNH2*": "N to 1 Ru", "H*": "H to 3 Ru"}, "along_the_path": {"before": {"eV_against_the_top_on_the_structures_mesh": -0.7, "parting_C6–H7_Å": 1.12, "bonded": "N to 1 Ru"}, "top": {"eV_against_the_top_on_the_structures_mesh": 0.0, "parting_C6–H7_Å": 1.65, "bonded": "C to 1 Ru; H to 2 Ru; N to 1 Ru"}, "after": {"eV_against_the_top_on_the_structures_mesh": -0.18, "parting_C6–H7_Å": 2.21, "bonded": "C to 1 Ru; H to 3 Ru; N to 1 Ru"}}, "at_the_top": {"bonds_to_the_slab_Å": {"C6–Ru(s)": [2.28], "H7–Ru(s)": [1.72, 1.97], "N14–Ru(s)": [2.19]}, "own_bonds_Å": {"C1–C5": 1.53, "C5–C6": 1.54, "C5–C10": 1.54, "C5–N14": 1.52}, "bader_charge_e": 0.12, "bader_charges_e": {"C1": 0.01, "C5": 0.3, "C6": -0.19, "C10": 0.01, "N14": -0.97}, "work_function_eV": {"the_layer_alone": 6.38, "with_it": 5.05}, "wavenumbers_cm-1": "765i 78 102 114 165 203 223 248 310 360 375 393 421 524 566 632 738 776 887 900 932 990 1043 1080 1112 1145 1169 1227 1314 1355 1375 1395 1429 1434 1450 1455 1557 1593 2936 2946 2962 3005 3014 3015 3021 3046 3276 3344", "to_the_nearest_spectators_Å": ["H15–O(l) 2.08", "H9–O(l) 2.18", "H3–O(l) 2.19"], "structure_Å": "C1 0.00 0.00 3.49; H2 0.92 -0.06 4.09; H3 0.07 -0.75 2.69; H4 -0.85 -0.27 4.13; C5 -0.19 1.41 2.94; C6 -1.52 1.58 2.18; H7 -1.34 0.35 1.10; H8 -2.31 0.98 2.65; H9 -1.85 2.63 2.21; C10 -0.18 2.43 4.10; H11 -0.27 3.46 3.72; H12 0.75 2.34 4.68; H13 -1.03 2.24 4.77; N14 1.00 1.74 2.05; H15 1.23 2.73 2.18; H16 1.82 1.21 2.39; Ru(s) -1.66 1.56 -0.09; Ru(s) -0.31 -0.79 -0.13; Ru(s) 0.97 1.54 -0.12; O(l) 1.06 4.54 1.16; O(l) -1.71 4.56 1.20; O(l) -0.37 -2.30 1.20"}}, "doubts": ["The barrier to getting through the layer from the gas has no estimate here, and may be what limits this step."], "run_times": ["a search for a fragment's layers with the learned potential PET-MAD (82 atoms): 707 s on 16 vCPUs (AMD EPYC).", "anneals by molecular dynamics, and relaxations with a learned potential, and not DFT (74 atoms): 107 s on one shared H100.", "relaxations with a learned potential, and not DFT (74 atoms): 1 s on one shared H100.", "rev-vdW-DF2 relaxation of a slab in our DFT code, 4 runs (74 atoms): 36 to 42 s each on 16 vCPUs (AMD EPYC).", "rev-vdW-DF2 single point on a slab in our DFT code, with a search for lower electronic states, 4 runs (74 to 90 atoms): 19 to 381 s each on 16 vCPUs (AMD EPYC).", "a search for a fragment's poses with the learned potential PET-MAD (80 atoms): 494 s on 16 vCPUs (AMD EPYC).", "a search for a step's saddles with the learned potential PET-MAD, 2 runs (80 to 90 atoms): 447 to 927 s each on 16 vCPUs (AMD EPYC, Intel Xeon).", "a search for a fragment's poses among spectators with the learned potential PET-MAD (90 atoms): 394 s on 16 vCPUs (Intel Xeon).", "rev-vdW-DF2 search for a saddle and its ends in our DFT code, with the learned potential PET-MAD choosing the steps (90 atoms): 991 s on 16 vCPUs (Intel Xeon).", "r²SCAN+rVV10 single point on a slab in our DFT code, with a search for lower electronic states, 2 runs (74 to 90 atoms): 116 to 220 s each on 16 vCPUs (AMD EPYC).", "optB88-vdW single point on a slab in our DFT code, with a search for lower electronic states, 2 runs (74 to 90 atoms): 38 to 97 s each on 16 vCPUs (AMD EPYC, Intel Xeon).", "RPBE single point on a slab in our DFT code, with a search for lower electronic states, 2 runs (74 to 90 atoms): 33 to 129 s each on 16 vCPUs (AMD EPYC, Intel Xeon).", "rev-vdW-DF2 force constants of an adsorbate by finite differences in our DFT code, 3 runs (90 atoms): 544 to 1,916 s each on 16 vCPUs (AMD EPYC, Intel Xeon)."]}